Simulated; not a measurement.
{"material": "amorphous Hf₅₄Zr₂₀Y₁₅Si₁₁ oxynitride with 35% N", "nominal_atomic_percent": {"Hf": 20.47, "N": 21.73, "O": 40.36, "Si": 4.17, "Y": 5.69, "Zr": 7.58}, "how_its_cells_were_made": "The learned potential PET-MAD-S 1.6 cooled 6 melts of about 100 atoms (starting temperature 4200 to 4500 K) at 93 to 99 K/ps, with its pressure corrected to DFT's, to 45% of their starting temperature, and then to 300 K in a few ps. VASP, in r²SCAN+rVV10 without spin, then relaxed each glass's atoms and volume at 0 K. Springs kept the hot anions from pairing. So fast a quench leaves more disorder than a real glass has, and the composition may really crystallise or unmix.", "cell": "Number 1 of 6. One cell's values scatter about the glass's.", "atoms_in_the_cell": {"Hf": 20, "N": 22, "O": 40, "Si": 4, "Y": 6, "Zr": 8}, "structure": {"method": "A learned potential's quench, last relaxed in r²SCAN+rVV10 by our DFT code.", "cubic_cell_side_angstrom": 10.908, "positions_angstrom": {"Hf": [[4.94, 9.5, 1.56], [7.11, 1.21, 9.49], [2.93, 7.26, 5.72], [2.55, 4.12, 6.76], [3.05, 1.09, 9.29], [2.44, 6.9, 9.03], [7.0, 6.86, 10.19], [10.34, 1.31, 10.33], [1.89, 9.42, 10.72], [5.31, 4.14, 9.32], [8.82, 0.77, 6.53], [10.63, 2.99, 7.49], [10.53, 6.95, 7.93], [0.54, 5.45, 4.95], [7.83, 0.01, 1.4], [7.79, 8.77, 4.1], [9.87, 8.3, 10.86], [8.03, 8.83, 7.64], [5.92, 6.81, 6.72], [5.17, 9.44, 9.45]], "N": [[8.89, 7.35, 9.17], [1.16, 0.24, 9.56], [3.55, 10.66, 0.27], [4.82, 7.44, 5.06], [2.69, 5.31, 5.04], [6.31, 8.11, 8.5], [1.23, 3.46, 8.61], [0.78, 3.52, 5.79], [0.68, 8.43, 9.25], [6.49, 10.49, 10.81], [7.14, 1.58, 2.95], [7.49, 7.92, 6.01], [8.43, 2.55, 5.52], [3.39, 5.21, 9.87], [3.76, 3.12, 8.3], [4.16, 7.82, 2.39], [9.26, 1.64, 8.59], [6.48, 9.9, 2.86], [0.63, 8.94, 1.39], [2.78, 2.55, 10.76], [9.46, 4.68, 7.95], [2.38, 5.15, 2.03]], "O": [[6.82, 7.13, 3.21], [1.56, 6.13, 7.22], [6.5, 2.71, 7.91], [0.94, 10.53, 4.08], [9.91, 1.95, 3.2], [5.83, 0.53, 5.17], [10.12, 9.04, 7.25], [9.41, 7.72, 3.61], [10.28, 6.67, 5.94], [8.81, 10.15, 5.31], [3.93, 6.73, 7.47], [9.07, 10.07, 2.75], [1.78, 8.85, 6.33], [10.88, 0.81, 6.62], [10.39, 6.5, 0.87], [4.45, 0.39, 2.84], [3.53, 2.8, 5.46], [9.58, 10.4, 0.15], [8.2, 3.97, 3.02], [0.58, 5.93, 9.51], [10.5, 3.28, 0.1], [5.29, 7.98, 0.03], [6.58, 5.42, 8.47], [2.67, 0.62, 7.19], [10.72, 5.23, 3.12], [7.44, 10.8, 7.79], [5.97, 2.64, 10.42], [0.84, 1.17, 1.25], [8.28, 1.69, 0.28], [2.16, 2.44, 3.17], [8.15, 5.14, 0.22], [5.0, 5.42, 2.94], [1.33, 7.31, 4.1], [8.06, 7.86, 0.75], [6.48, 5.07, 5.85], [4.57, 2.95, 2.09], [3.22, 8.91, 9.04], [2.46, 7.39, 0.27], [4.99, 0.47, 8.72], [5.7, 5.3, 0.17]], "Si": [[8.44, 2.49, 3.75], [5.96, 0.48, 3.58], [2.6, 3.73, 9.57], [5.2, 7.01, 3.49]], "Y": [[8.66, 6.1, 2.36], [6.64, 3.44, 1.44], [10.76, 8.76, 5.06], [1.66, 1.39, 5.19], [4.86, 1.55, 6.76], [0.44, 3.33, 2.1]], "Zr": [[1.14, 6.89, 2.07], [3.5, 4.1, 3.52], [3.2, 1.52, 1.55], [1.0, 10.06, 7.78], [0.0, 10.66, 2.38], [7.68, 4.04, 6.93], [9.86, 4.92, 10.05], [3.97, 6.14, 1.0]]}}, "density": {"method": "The volume that VASP's r²SCAN+rVV10 gave after the learned potential's quench.", "known_error": "It was 4% from the measured density (root mean square) in 45 oxide glasses and dense films.", "g_per_cm3": 7.54}, "thermal_conductivity": {"method": "Calculated by the harmonic theory of Allen and Feldman, in r²SCAN+rVV10 without spin, by our plane-wave PAW DFT code. That relaxed the cell's atoms again at its volume, to 0.003 eV/Å, and found its force constants by perturbation theory, at 500 eV and Γ. They were interpolated to 4×4×4 wavevectors, with the long-ranged forces of the Born charges. A mode's diffusivity sums its couplings to the others by the heat flux, and we gave that sum's delta function a Gaussian's standard deviation of 1.2 meV, which is four spacings of the lower half of the modes. The modes have Bose–Einstein statistics, and the structure is frozen at every temperature. Anharmonicity, the long free paths of sound waves, any electrons' heat and a film's interfaces are left out.", "known_error": "It usually reads low, and it failed its check on films. For about 55 bulk oxide glasses at room temperature, it gave a median 0.8 of the measured value, and 0.65 to 1.1 for eight in ten. About a quarter of those were measured as diffusivities, which we multiplied by our own heat capacities. For 19 oxide and nitride films the median was 0.8 too, but that range was 0.5 to 1.6, and it predicted the changes between one laboratory's films no better than assuming none. In–Zn and In–Ga–Zn oxides read 0.45 to 0.75, and no oxide of Hf or Zr could be checked. Other temperatures are nearly unchecked, and the cold values can be much lower still, as Si₃N₄'s was at 100 K.", "at_300_k_w_per_m_k": 0.777, "along_x_y_and_z_at_300_k_w_per_m_k": [0.778, 0.761, 0.792], "by_temperature_w_per_m_k": {"100 K": 0.389, "150 K": 0.534, "200 K": 0.642, "250 K": 0.721, "300 K": 0.777, "400 K": 0.848, "500 K": 0.888, "600 K": 0.911}}, "dielectric_response": {"method": "Perturbation theory in r²SCAN+rVV10 by our DFT code, on a shifted 2×2×2 mesh, with the ions' part from the harmonic modes at Γ. One soft mode can dominate that part in a cell.", "known_error": "These weren't themselves checked against measurements. In 356 oxide cells both constants were a median 2% above those of a method in VASP, whose static constant erred by about 25% against measured oxides. That one was 1.6 to 1.8 times too high for five of nine films with much La or Zr, and only 0.4 to 0.6 of the four highest measured constants, those of Nb₂O₅, SrTa₂O₆, LaLuO₃ and a bismuth borate.", "electronic_dielectric_constant": 5.13, "static_dielectric_constant": 19.9, "mean_born_charges_e": {"Hf": 4.59, "N": -3.07, "O": -2.55, "Si": 3.53, "Y": 4.07, "Zr": 4.92}}, "run_times": ["r²SCAN+rVV10 relaxation, perturbation theory with a field and Allen–Feldman sums in our DFT code (100 atoms): 704 s on 16 vCPUs (AMD EPYC)."]}